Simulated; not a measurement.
{"formula": "La2RuCu3Sn4", "space_group": "P-4m2", "property": "magnetic ground state among collinear orders", "method": {"name": "r²SCAN", "program": "dft", "known_error": "On metals with no moment on V to Ni or in an f shell in our tests, it told rightly whether a magnet has a net moment or is an antiferromagnet in 4 of 7, gave moments to 7 of 18 that have no magnetic order, and made weak magnets' moments several times too large. Its competing phases and elements may have used any of our builds. Put on one zero, their energies agreed within 0.13 meV per atom in nine of ten, but about one magnetic run in fifty ended in another state."}, "notes": ["The moments are spins alone, and a site's is that within a sphere whose radius is about 0.4 of its atom's shortest bond.", "The values with spin–orbit coupling rest on a further run, with no atom moved and the spins started along c. All the others leave it out.", "The magnetic orders were compared without spin–orbit coupling, which is strong on Ru, and can change which is lowest."], "caution": "Some of these results are doubtful; see the notes after them.", "values": {"magnetic_order": "antiferromagnetic", "kind_of_order_is_decided_in_this_method": true, "net_moment_μB_per_formula_unit": 0.0, "site_moments_μB": {"Ru": [0.85, -0.85]}, "with_spin_orbit": {"sizes_of_spin_moments_μB": {"Ru": 0.84}}, "without_it_on_the_same_k_points": {"sizes_of_spin_moments_μB": {"Ru": 0.86}}, "list_of_orders": [{"order": "the ground state's order (spins opposed in all of the Ru–Ru pairs at 4.50 Å and all at 10.68 Å)", "energy_meV_per_magnetic_atom": -35}, {"order": "spins opposed in all of the Ru–Ru pairs at 4.50 Å and none at 10.68 Å", "energy_meV_per_magnetic_atom": -30}, {"order": "no moments", "energy_meV_per_magnetic_atom": 0}, {"order": "spins opposed in none of the Ru–Ru pairs at 4.50 Å and all at 10.68 Å (0.6 μB on Ru)", "energy_meV_per_magnetic_atom": 18.7}]}, "structure": {"cell": {"a": 4.508, "c": 10.668}, "sites": [["La", "2g", 0, 0.5, 0.2423], ["Ru", "1a", 0, 0, 0], ["Cu", "1b", 0.5, 0.5, 0], ["Cu", "2g", 0, 0.5, 0.6316], ["Sn", "1c", 0.5, 0.5, 0.5], ["Sn", "1d", 0, 0, 0.5], ["Sn", "2g", 0, 0.5, 0.8714]], "relaxed_in": "r²SCAN", "starting_structure": "a calculated one from the Alexandria database"}, "ground_state": {"method": "r²SCAN", "program": "dft", "energy_above_hull_meV_per_atom": 53}, "notes_on_the_results": {"notes": ["By their coarse meshes of k-points, the list's energies can be several meV off.", "Spins are opposed in all of the Ru–Ru pairs at 4.51 Å and in none at 6.37 Å. The spins form alternating (111) layers, 3.1 Å apart. Only some starts reach its moments, and DFT often gives such a metal moments that the real one lacks, so this one's may not be real.", "This is the lowest state found from nine collinear starts. The list's distances and energies, per Ru, are from rougher runs with fewer k-points, on the structure relaxed from parallel spins. With the two compared states relaxed and with the full k-points, this state lies 44 meV per Ru below the state without moments. The list leaves out further states, from +22 up."]}}